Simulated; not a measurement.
{"property": "migration barrier of a dopant or an impurity", "host": "AlAs", "host_structure": "zinc-blende", "guest": "S", "defect": "interstitial S", "charge": -2, "unpaired_electrons": 0, "choice_of_charge": "A rough first look in r²SCAN tried the charges +2, 0 and −2. This one was taken as the lowest of those over part of the gap. It needn't be the stable one at a given Fermi level.", "definition": "The highest point of the lowest path that was found on which the guest can travel without end in at least one direction, counted from the defect's lowest form (a form is a relaxed local minimum), at a fixed charge and spin. As for diffusion in equilibrium, the path needn't pass through that form, though a guest that starts there has to get out of it first. The guest may take a host atom's site while that atom stays beside it (within 3.3 Å for the lowest form, unless the path has a lower one, and about 4.7 Å on the way, or 0.3 Å more in the larger cell). It leaves out the energy to form the defect, and any trapping at others.", "method": "Plane-wave PAW DFT in our DFT code, on the host's r²SCAN lattice, with the supercell fixed and all atoms free. Forms were relaxed from many starts and joined by climbing-image elastic bands, in r²SCAN at 420 eV, in 64 sites with 2×2×2 k-points. The search then went on from its low forms and hops in 216 sites with one mean-value k-point. In all it took 90 relaxations and 72 bands in r²SCAN. r²SCAN's barrier is from single points on the deciding structures, at 520 eV with 2×2×2 k-points. HSE06's adds to each of those the change from r²SCAN to HSE06 in the 64-site cell, where both relaxed the forms and the bands. HSE06 had no search of its own. The barrier has no spin polarisation. Single points at 420 eV, with the searches' k-points, then tested the lowest form and the highest saddle against r²SCAN's triplet and, if that lay under 2.5 eV above, against a start with opposite spins. Warnings about magnetism can come from those. A charged cell has a uniform background, and no correction, which would nearly cancel in a barrier. There is no zero-point, thermal, spin–orbit or added dispersion term.", "known_errors": "Against measured barriers of interstitials, r²SCAN missed 13 in covalent semiconductors, mostly silicon, by 0.11 eV on average (at worst 0.75 too low); 5 of H, Li and He in TiO₂, SnO₂ and In₂O₃ by 0.42 eV on average (at worst 1.15 too low); and 10 loosely measured ones, most in nitrides, by 0.43 eV on average (at worst 1.15 too low). HSE06 did about as well. None was of a halogen or in HfO₂, ZrO₂ or Al₂O₃, and a measured barrier can include trapping or be along a harder direction. The search can miss a lower form or path. A second one, with other random starts and twice the effort, moved 3 of 97 barriers by over 0.1 eV. VASP, on the same structures, came within 0.02 eV of 18 r²SCAN barriers of closed-shell defects in hosts with a gap, on average, and 0.11 at worst.", "migration_barrier_eV": {"r2SCAN": 1.48, "HSE06": 1.43}, "r2SCAN_barrier_is_for_travel": "in all three dimensions", "directions": {"about": "These are r²SCAN's as relaxed, and those by extent count from form A. Directions and planes are in the conventional cell, and stand for their equivalents, which together may span more dimensions than one path does. All but the lowest had a lighter search, and so are upper bounds.", "r2SCAN_barriers_by_extent_of_travel_eV": {"in all three dimensions": 1.49}}, "path": {"about": "Structures and energies here are r²SCAN's as relaxed, before the final single points, and energies count from form A. A letter stands for all of a form's copies by symmetry, and a hop may be taken either way. Up to five of the lowest forms are listed, with those on the path. Other atoms than those named may lie well off their sites.", "forms": {"A": {"r2SCAN_energy_eV": 0.0, "is": "S between the sites. Nearest to the guest are 4 Al at 2.31 Å."}, "B": {"r2SCAN_energy_eV": 1.04, "is": "S between the sites, with a displaced As atom 2.8 Å from it. Nearest to the guest are 3 Al at 2.30 to 2.37 Å and 1 As at 2.82 Å."}, "C": {"r2SCAN_energy_eV": 1.27, "is": "S between the sites. Nearest to the guest are 1 Al at 2.19 Å, 1 As at 2.24 Å and 1 Al at 2.69 Å."}, "D": {"r2SCAN_energy_eV": 1.66, "is": "S 0.9 Å from a site of As, with a displaced As atom 2.9 Å from it. Nearest to the guest are 2 Al at 2.17 to 2.19 Å."}}, "hops": [{"hop": 1, "between": ["A", "A"], "largest_moves": "S by 4.0 Å", "r2SCAN_energies_along_it_eV": [0.0, 1.1, 1.43, 1.49, 1.29, 1.0, 0.0], "is_the_highest": true}], "a_sequence_of_hops_that_repeats": [1], "at_the_highest_saddle": "Nearest to the guest are 1 Al at 2.17 Å and 2 Al at 2.39 to 2.47 Å."}, "r2SCAN_as_relaxed_by_sites_in_the_supercell_eV": {"64": 1.72, "216": 1.49, "64, for the larger cell's form and saddle": 1.72}, "structures": {"about": "The cells are the host's r²SCAN ones. The atoms are those within 4.5 Å of the guest, in Å from it, as r²SCAN relaxed them. The saddle needn't lie beside the lowest form.", "space_group": "F-43m (216)", "conventional_cell_ang": [[5.678, 0.0, 0.0], [0.0, 5.678, 0.0], [0.0, 0.0, 5.678]], "supercell_ang": [[0.0, 0.0, 17.034], [17.034, 0.0, 0.0], [0.0, 17.034, 0.0]], "lowest_form": ["S 0.00 0.00 0.00", "Al 1.34 -1.33 1.33", "Al -1.33 -1.33 -1.34", "Al -1.33 1.34 1.33", "Al 1.33 1.33 -1.33", "As 0.00 0.01 3.04", "As -3.04 0.01 -0.01", "As 0.00 -3.04 -0.01", "As 3.05 0.00 0.00", "As 0.00 3.05 0.00", "As 0.00 0.01 -3.05"], "highest_saddle": ["S 0.00 0.00 0.00", "Al 1.58 1.06 1.04", "Al -1.33 0.47 -1.93", "Al -1.38 -1.98 0.56", "As -0.84 -2.01 -1.83", "As 0.02 2.36 2.37", "As -2.80 2.12 -0.68", "As -2.82 -0.67 2.15", "Al 1.45 -2.37 -2.36", "As 2.89 -0.63 2.22", "As 2.91 2.24 -0.64", "Al -1.42 3.57 0.77", "Al -1.41 0.77 3.58", "As -0.02 2.06 -3.40", "As -0.01 -3.42 2.10", "Al 1.40 3.56 -2.06", "Al 1.40 -2.06 3.57", "Al -4.25 0.76 0.76"]}, "warnings_in_any_run_including_those_set_aside": {"cutoff_below_recommended": "The cutoff of 420 eV is below the recommended 500 eV.", "lost_moment": "An atom or the cell lost its initial magnetic moment.", "neb_end_point": "The last end point has a residual force of 0.057 eV/Å, so the barrier from this end point is underestimated.", "gap_may_close": "The band gap may be spurious or overestimated because this calculation uses exact exchange with too few k-points."}, "run_times": ["a first look at one charge, with several r²SCAN relaxations side by side, in our DFT code (65 atoms): 736 s on 16 vCPUs (AMD EPYC).", "a stretch of the search, which is many r²SCAN relaxations and elastic bands, in our DFT code, 7 runs (65 to 217 atoms): 292 to 6,956 s each on 16 vCPUs (AMD EPYC).", "r²SCAN single point, in our DFT code, 2 runs (65 atoms): 47 to 77 s each on 16 vCPUs (AMD EPYC).", "r²SCAN single point, at the higher cutoff and on the finer mesh, in our DFT code, 5 runs (217 atoms): 343 to 411 s each on 16 vCPUs (AMD EPYC).", "relaxations in r²SCAN and then in HSE06, in our DFT code (65 atoms): 208 s on 16 vCPUs (AMD EPYC).", "elastic bands in r²SCAN and then in HSE06, with their ends' relaxations, in our DFT code, 4 runs (65 atoms): 1,022 to 4,828 s each on 16 vCPUs (AMD EPYC, Intel Xeon).", "HSE06 single point, in our DFT code (65 atoms): 182 s on 16 vCPUs (AMD EPYC).", "r²SCAN single points that test a closed shell against spin-polarised states, in our DFT code (217 atoms): 1,074 s on 16 vCPUs (AMD EPYC).", "r²SCAN and HSE06 single points that test a closed shell against spin-polarised states, in our DFT code, 2 runs (65 atoms): 918 to 1,118 s each on 16 vCPUs (AMD EPYC)."]}